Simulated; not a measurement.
{"formula": "Gd3CCl3", "space_group": "I4_132", "property": "band gap", "method": {"name": "HSE06, without phonons or spin–orbit coupling", "program": "dft", "known_error": "In our tests HSE06 left no gap in two magnets that are measured to have one of about 1 eV or more."}, "notes": ["The calculation keeps the crystal's symmetry, so it could miss a gap that needs orbitals or charges to order, or atoms to pair.", "The remaining notes are on the crystal's structure and ground state.", "Without a U, r²SCAN can turn an insulating oxide or halide with moments into a metal.", "r²SCAN can choose the wrong magnetic order in a metal."], "caution": "The crystal's structure or ground state is in some doubt; see the notes after the results.", "values": {"band_gap_eV": 0.0}, "structure": {"cell": {"a": 10.79}, "sites": [["Gd", "24g", 0.125, 0.1073, 0.3573], ["C", "8a", 0.125, 0.125, 0.125], ["Cl", "24h", 0.125, 0.3823, 0.8677]], "relaxed_in": "r²SCAN", "starting_structure": "a measured one from the Crystallography Open Database"}, "ground_state": {"method": "r²SCAN", "program": "dft", "energy_above_hull_meV_per_atom": 0, "band_gap_eV": 0.0, "magnetic_order": "ferrimagnetic"}, "notes_on_the_results": {"notes": ["Neither spin has a gap at the Fermi level in HSE06.", "The remaining notes are on the crystal's structure and ground state.", "Learned potentials relaxed some other structures of this formula and put them higher, and DFT didn't calculate them, so one may still be lower.", "Its opposed Gd moments are equal, as in an antiferromagnet, and it counts as ferrimagnetic only because the cell that was calculated lacks the symmetry that relates their sites in the structure that is given.", "In its magnetic order, a distortion shifts atoms by up to 0.03 Å, which is averaged out in the structure that is given."]}, "run_times": {"this_property": ["HSE06 single point with band energies, 2 runs (28 atoms, 3×3×3 k-mesh, bands at 5 k-points, spin-polarised): 2.7 to 2.8 min each on 32 vCPUs (AMD EPYC).", "PBEsol+U single point, 2 runs (28 atoms, 4 k-points, spin-polarised): 26 to 27 s each on 4 vCPUs (AMD EPYC).", "PBEsol+U search for the lowest filling of the orbitals (28 atoms, 4 k-points, spin-polarised, light settings): 91 s on 4 vCPUs (AMD EPYC).", "Together these used 3.1 vCPU-hours."]}}